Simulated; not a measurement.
{"formula": "Tl2HfW3O12", "space_group": "R-3m", "property": "electric field gradients and quadrupole couplings", "method": {"name": "r²SCAN", "program": "dft", "known_error": "In our tests on 74 crystals, 83 quadrupole couplings of various elements lay typically 10% from the measured ones, and within 25% four times in five, though small ones can be far off."}, "notes": ["The gradients are for atoms at rest. Vzz is the tensor's principal value of largest size. A coupling is the size of eQVzz/h, for the isotope's tabulated quadrupole moment Q (Stone, IAEA, INDC(NDS)-0833, 2021). A site's number counts its element's sites in the structure's order.", "Spin–orbit coupling is left out, which can move the gradients at and beside Tl, Hf and W. In our tests it moved some heavy elements' by next to nothing, and Bi's in Bi₂Se₃ by over half.", "We haven't compared a gradient at Tl and W with measurement, so the known error doesn't cover it.", "The remaining notes are on the crystal's structure and ground state.", "In a wide-gap oxide of Ti, V, Nb, Ta, Mo or W, the gap in r²SCAN is typically 0 to 15% below the measured edge of absorption, by our tests.", "With spin–orbit coupling a gap in r²SCAN is usually too narrow, so it needn't be nearer the real one than the gap without."], "caution": "Some of these results are doubtful; see the notes after them.", "values": {"sites": {"Tl": {"Vzz_1e21_V_per_m2": 1.27, "asymmetry": 0.0}, "Hf": {"Vzz_1e21_V_per_m2": -3.11, "asymmetry": 0.0, "isotope": "177Hf", "quadrupole_coupling_size_MHz": 254, "highest_NQR_line_MHz": 54.4}, "W": {"Vzz_1e21_V_per_m2": -21.7, "asymmetry": 0.61}, "O1": {"Vzz_1e21_V_per_m2": -3.18, "asymmetry": 0.87, "Vzz_axis": "at 78° to its shortest bond (to W)", "isotope": "17O", "quadrupole_coupling_size_MHz": 1.97, "highest_NQR_line_MHz": 0.531}, "O2": {"Vzz_1e21_V_per_m2": 0.44, "asymmetry": 0.65, "Vzz_axis": "at 88° to its shortest bond (to W)", "isotope": "17O", "quadrupole_coupling_size_MHz": 0.271, "highest_NQR_line_MHz": 0.076}}}, "structure": {"cell": {"a": 7.309, "c": 18.26}, "sites": [["Tl", "6c", 0, 0, 0.3408], ["Hf", "3a", 0, 0, 0], ["W", "9d", 0.5, 0, 0.5], ["O", "18h", 0.1214, 0.8786, 0.1843], ["O", "18h", 0.1327, 0.8673, 0.9338]], "relaxed_in": "r²SCAN", "starting_structure": "a calculated one from the Alexandria database"}, "ground_state": {"method": "r²SCAN", "program": "dft", "energy_above_hull_meV_per_atom": 22, "magnetic_order": "none"}, "notes_on_the_results": {"notes": ["By Löwdin's projections, O1's p orbital along the axis of Vzz holds 1.68 electrons, and the two across it 1.61 each on average; O2's p orbital along the axis of Vzz holds 1.64 electrons, and the two across it 1.64 each on average. These counts move charge from anions to cations, so they compare only between sites with like neighbours, and to about 0.03 electron. In our tests an imbalance of under 0.2 electron followed the gradient poorly.", "Where the asymmetry is near 1, Vzz's sign and axis say little."]}, "run_times": {"this_property": ["r²SCAN single point with electric field gradients (18 atoms, 5×5×5 k-mesh): 18 s on 4 vCPUs (Intel Xeon).", "r²SCAN single point (18 atoms, 5×5×5 k-mesh): 23 s on 4 vCPUs (Intel Xeon).", "Together these used 2.7 vCPU-minutes."]}}